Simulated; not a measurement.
{"formula": "LaPdAuGe2", "space_group": "P4/nmm", "property": "optical response and colour of a metal", "method": {"name": "r²SCAN", "program": "dft", "known_error": "In our tests on 21 metals, its reflectance near 633 nm missed the measured one by 4 percentage points in the median, but by 19 to 28 in copper, TiN and AuAl₂, and in an earlier test by 38 in VN."}, "notes": ["The spectrum is that of independent particles, without local fields or spin–orbit coupling. The free electrons' damping isn't calculated, but taken as 0.1 eV. The transitions between bands are smeared by 0.1 eV, and their lifetimes, which would smooth peaks and dips, are left out.", "A reflectance is a flat surface's at normal incidence, and the colour is that of its mirror reflection in daylight. They and ε are means over polarisations. The film is free-standing and has that mean ε, and the sunlight is AM1.5G. The sphere is far smaller than the wavelength, and a value for a range is a mean over photon energy. The dip is the lowest clear local minimum from 390 to 750 nm, and its place is only rough.", "r²SCAN puts the filled d bands of Au too high, so any transitions from them begin too low, in a true metal by some tenths of an eV. r²SCAN misplaces the f levels of La, so the transitions from or to them are unreliable.", "The lowest plasmon is taken as the first energy at which ε₁ rises through zero with an ε₂ under 2, or under 5 if that zero is sharp. The strongest peak of energy loss can lie far higher. Over 8 eV ε₁ often grazes zero, so the plasmon can be many eV wide, and another zero could have counted. Its energy hasn't been tested against measurement."], "values": {"unscreened_plasma_energy_of_free_electrons_eV": 4.98, "least_unscreened_plasma_energy_over_polarisations_eV": 3.99, "polarisation_of_plasmon_and_onset": "across c", "lowest_plasmon_eV": 12.85, "interband_onset_eV": null, "reflectance_percent": {"450 nm": 46, "550 nm": 51, "633 nm": 48, "650 nm": 49}, "permittivity_at_633_nm": {"ε1": 0.56, "ε2": 15}, "dip_in_reflectance": {"wavelength_nm": 610, "reflectance_percent": 47}, "interband_ε2": {"0.5 eV": 40, "0.75 eV": 32, "1 eV": 25, "1.25 eV": 16, "1.5 eV": 15, "2 eV": 15, "3 eV": 11, "5 eV": 7.7}, "colour_CIELAB": {"L*": 76, "a*": -5, "b*": 3, "C*": 6}, "sunlight_absorbed_by_an_opaque_piece_percent": 42, "daylight_through_a_10_nm_film_percent": 28, "width_of_hyperbolic_range_eV": 0.0, "absorption_of_a_small_sphere_in_water_um2_per_um3": {"400 to 700 nm": 19, "700 to 1350 nm": 7.5}, "mean_interband_ε2_from_800_to_2500_nm": 25}, "structure": {"origin_choice": 2, "cell": {"a": 4.427, "c": 10.278}, "sites": [["La", "2c", 0.25, 0.25, 0.2546], ["Pd", "2c", 0.25, 0.25, 0.6179], ["Au", "2a", 0.75, 0.25, 0], ["Ge", "2b", 0.75, 0.25, 0.5], ["Ge", "2c", 0.25, 0.25, 0.8573]], "relaxed_in": "r²SCAN", "starting_structure": "a guess, made by putting other elements into another crystal's structure, and relaxing or resizing it with learned potentials"}, "ground_state": {"method": "r²SCAN", "program": "dft", "energy_above_hull_meV_per_atom": 0, "magnetic_order": "none"}, "notes_on_the_results": {"notes": ["The free electrons' plasma energy is 4.98 eV (5.4 across c and 4.0 along c). The plasmon is given for light polarised across c, where the crystal conducts best. That polarisation's ε₁ first rises through zero at 1.56 eV, but with an ε₂ of 17 that is too damped to count as a plasmon. The lowest zero that is sharp, or has little loss, is the plasmon at 12.85 eV.", "For light polarised across c, the ε₂ of the transitions between bands is already over 1 at 0.3 eV, the lowest energy that is looked at, so no onset is given. A clear window, in which it stays under 1 just above the plasmon, is looked for only where the plasmon lies under 5 eV.", "At 633 nm, depending on the polarisation, it reflects 50% across c and 45% along c, a contrast of 5 points.", "The absorption of a small sphere of it in water has no strong, clear peak between 0.5 and 5 eV, but rises to 58 μm² per μm³ by 5 eV. The sphere's plasmon needs ε₁ near −3.5 and a small ε₂.", "From 2.21 eV to 3.37 eV, ε₁ is negative for one polarisation and positive for another, and that is the widest of several such stretches. But to count as hyperbolic it has to be larger in size than ε₂ in both, and no such range is 0.05 eV wide. Within that stretch it comes nearest at 2.79 eV, where ε is −1.9 + 11i across c and 2.0 + 12i along c."]}, "run_times": {"this_property": ["r²SCAN single point with independent-particle optics (10 atoms, 294 k-points, 147-point k-mesh for the optics, 170 bands, k·p interpolation between the k-points): 76 s on 4 vCPUs (AMD EPYC)."]}}